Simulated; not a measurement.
{"formula": "Ba5V3O12Cl", "space_group": "P6_3/m", "property": "spin–orbit splittings at the band edges", "method": {"name": "r²SCAN with spin–orbit coupling", "program": "dft", "known_error": "In our tests on 11 semiconductors with no atom heavier than tellurium, r²SCAN's split-off energies were typically 5% under the measured ones (in Carrier and Wei, arXiv:cond-mat/0403409), while its gaps are usually too narrow, and its spin splittings have had only one test against measurement (Sakano et al., arXiv:1205.3005)."}, "notes": ["The bands, and so the gap, were made self-consistent with spin–orbit coupling, with no atom moved.", "The crystal has an inversion, which with time reversal keeps every level twofold, so no band's spins are split.", "Coordinates of k are in the reciprocal axes of the conventional cell.", "The remaining notes are on the crystal's structure and ground state.", "In our tests on thirteen oxides of pentavalent V, the gap in r²SCAN was from 13% narrower than the measured one to 30% wider, and more often wider."], "structure": {"cell": {"a": 10.58, "c": 7.756}, "sites": [["Ba", "4f", "1/3", "2/3", 0.0013], ["Ba", "6h", 0.0101, 0.257, 0.25], ["V", "6h", 0.4058, 0.3706, 0.25], ["O", "6h", 0.1518, 0.6722, 0.25], ["O", "6h", 0.5306, 0.1239, 0.25], ["O", "12i", 0.0964, 0.3558, 0.5742], ["Cl", "2b", 0, 0, 0]], "relaxed_in": "r²SCAN", "starting_structure": "a measured one from the Crystallography Open Database"}, "values": {"r²SCAN_gap_without_the_coupling_eV": 4.4, "r²SCAN_gap_with_the_coupling_eV": 4.39, "valence_top_at": "Γ", "conduction_bottom_at": "near k = (0.5, 0, 0.42)", "valence_spin_splitting_meV": 0, "valence_spin_splitting_coefficient_α_eV_Å": 0, "conduction_spin_splitting_meV": 0, "conduction_spin_splitting_coefficient_α_eV_Å": 0}, "ground_state": {"method": "r²SCAN", "program": "dft", "energy_above_hull_meV_per_atom": 0, "magnetic_order": "none"}, "notes_on_the_results": {"notes": ["Without the coupling, neither edge is a threefold level that lies clear of the other bands, so no split-off energy is given."]}, "run_times": {"this_property": ["r²SCAN+SOC single point with band energies (42 atoms, 3×3×3 k-mesh, with a search for the band edges over many further k-points): 46 s on 16 vCPUs (AMD EPYC)."]}}